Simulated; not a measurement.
{"formula": "TlAg2CaCl8", "space_group": "P2/m", "property": "relaxed structure and formation energy", "method": {"name": "r²SCAN+rVV10", "program": "dft"}, "notes": ["A learned potential took the relaxation's first steps, and DFT finished it. No distortion of lower symmetry was looked for, except any that an order of spins or orbitals brings, so the crystal may be unstable against one.", "The values with spin–orbit coupling rest on a further run, with no atom moved and the spins started along c. All the others leave it out.", "The hull is built from a list of measured and predicted phases of these elements, in the same method. Most of those were relaxed by a learned potential and then loosely by DFT, which in a few left the potential's cell as it was.", "In our tests the cohesive energies of 22 transition metals missed by 0.4 eV per atom on average, and a compound carries its elements' errors in proportion.", "Without spin–orbit coupling, which lowers free atoms of Tl, Pb, Bi and Po, the cohesive energy is too high.", "A label such as Cl1 counts that element's sites, in the structure's order.", "The formation energy is relative to hcp Tl, fcc Ag, fcc Ca and Cl₂ molecules.", "Our list of phases has no other structure of this formula, so none was compared.", "Its gap is called direct or indirect in the zone of the magnetic cell, which is twice as large as the crystal's primitive cell and folds its bands.", "r²SCAN+rVV10 can choose the wrong magnetic order, or give one to a crystal that really has none."], "caution": "Some of these results are doubtful; see the notes after them.", "values": {"formation_energy_eV_per_atom": -1.25, "energy_above_hull_meV_per_atom": 31, "cohesive_energy_eV_per_atom": 3.03, "band_gap_eV": 0.21, "gap_is_direct": true, "least_direct_gap_eV": 0.21, "density_g_per_cm3": 4.01, "volume_Å3_per_atom": 25.64, "magnetic_order": "antiferromagnetic", "kind_of_order_is_decided_in_this_method": true, "net_moment_μB_per_formula_unit": 0.0, "formation_energy_with_spin_orbit_eV_per_atom": -1.242, "band_gap_with_spin_orbit_eV": 0.2, "dimensions_of_bonding": 3, "is_polar": false, "nearest_neighbours_Å": {"Ag–Cl": 2.54, "Tl–Cl": 2.58, "Ca–Cl": 2.72}, "neighbours": {"Tl": "6 Cl (4 at 2.58 and 2 at 2.70 Å) [TlCl₆ octahedron]", "Ag": "6 Cl (2 at 2.54, 2 at 2.57 and 2 at 2.88 Å) [AgCl₆ octahedron, uneven bonds, angles 80 to 99°]", "Ca": "6 Cl at 2.72 Å [CaCl₆ octahedron, angles 83 to 97°]", "Cl1": "2 Ag at 2.57 Å and 1 Tl at 2.70 Å", "Cl2": "2 Ag at 2.54 Å and 1 Ca at 2.72 Å", "Cl3": "1 Tl at 2.58 Å, 1 Ca at 2.72 Å and 1 Ag at 2.88 Å"}, "shortest_distances_of_other_pairs_Å": {"Ag–Ag": 3.86, "Tl–Ca": 3.9}, "lowest_mixture_of_other_formulas": [{"formula": "TlCl3", "space_group": "C2/m", "share_of_atoms": 0.333, "formation_energy_eV_per_atom": -0.939, "structure_is_from": "the Materials Project"}, {"formula": "CaCl2", "space_group": "Pbca", "share_of_atoms": 0.25, "formation_energy_eV_per_atom": -2.808, "structure_is_by_analogy": true}, {"formula": "Ag3Cl5", "space_group": "C2/m", "share_of_atoms": 0.222, "formation_energy_eV_per_atom": -0.621, "structure_is_by_analogy": true}, {"formula": "Ag3Cl4", "space_group": "P-1", "share_of_atoms": 0.194, "formation_energy_eV_per_atom": -0.66, "structure_is_by_analogy": true}], "energy_above_that_mixture_meV_per_atom": 31}, "structure": {"cell": {"a": 6.106, "b": 7.791, "c": 6.485, "beta": 94.23}, "sites": [["Tl", "1a", 0, 0, 0], ["Ag", "2l", 0.5, 0.2521, 0.5], ["Ca", "1b", 0, 0.5, 0], ["Cl", "2m", 0.2698, 0, 0.3495], ["Cl", "2n", 0.2641, 0.5, 0.3566], ["Cl", "4o", 0.2358, 0.238, 0.8488]], "relaxed_in": "r²SCAN+rVV10", "before_relaxation": {"source": "a calculated one from the Alexandria database", "space_group": "P2/m", "cell": {"a": 6.423, "b": 7.885, "c": 6.727, "beta": 96.11}, "sites": [["Tl", "1a", 0, 0, 0], ["Ag", "2l", 0.5, 0.2502, 0.5], ["Ca", "1b", 0, 0.5, 0], ["Cl", "2m", 0.2884, 0, 0.3385], ["Cl", "2n", 0.2866, 0.5, 0.341], ["Cl", "4o", 0.2118, 0.2379, 0.8425]]}}, "notes_on_the_results": {"notes": ["Through its 6 Cl, Tl shares edges with 2 Ca, and corners with 8 Ag. Through its 6 Cl, Ag shares edges with 2 Ag, and corners with 4 Tl and 4 Ca. Through its 6 Cl, Ca shares edges with 2 Tl, and corners with 8 Ag.", "The CaCl₂ in the mixture lies 10 meV per atom below a measured form, which is in space group Pnnm (COD 1011280).", "Spin–orbit coupling changes the gap by at most a third, and on average narrows the direct gaps by under a third of the least one, so the bands are taken not to be inverted by it.", "In r²SCAN+rVV10, a gap as narrow as this crystal's is often half the real one, or less."], "on_the_method": {"known_error": "On compounds with a large volume per atom in our tests, it missed measured formation enthalpies by 0.06 eV per atom and volumes by 1.7% on average. Its competing phases and elements may have used any of our builds. Put on one zero, their energies agreed within 0.13 meV per atom in nine of ten, but about one magnetic run in fifty ended in another state."}}, "run_times": {"relaxation_and_ground_state": ["The learned potential PET-MAD, first guess at the structure, which DFT may not use (12 atoms): 12 s on 4 vCPUs (AMD EPYC).", "r²SCAN+rVV10 single point, 2 runs (12 atoms): 18 s (90 k-points, light settings) and 31 s (36 k-points, spin-polarised) on 4 vCPUs (Intel Xeon).", "r²SCAN+rVV10 single point, 25 runs: from 6 s (12 atoms, 90 k-points, spin-polarised, light settings) to 67 s (24 atoms, 144 k-points, spin-polarised) on 16 vCPUs, summing to 10 min.", "r²SCAN+rVV10 relaxation, 5 runs: from 13 s (12 atoms, 120 k-points, 5 steps) to 45 s (12 atoms, 120 k-points, spin-polarised, 5 steps) on 16 vCPUs, summing to 2.4 min.", "r²SCAN+rVV10 single point with band energies, 4 runs (24 atoms, spin-polarised): from 13 s (3×3×3 k-mesh, bands at 11 k-points) to 2.2 min (144 k-points, bands at 95 k-points) on 16 vCPUs, summing to 5.2 min.", "r²SCAN+rVV10+SOC single point with band energies, 2 runs (24 atoms, 3×3×3 k-mesh): 48 s (bands at 11 k-points) and 2.0 min (with a search for the band edges over many further k-points) on 16 vCPUs (Intel Xeon).", "Together these used 5.5 vCPU-hours."]}}